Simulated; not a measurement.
{"material": "amorphous SiO₂/largely crystalline HfO₂ with an oxide layer of 75% Lu and 25% Ti", "family": "dipole layers between amorphous silica and largely crystalline hafnia", "design": {"dopant": "Lu", "codopant": "Ti", "share": 25}, "added_cations_1e14_per_cm2": {"Lu": 5.44, "Ti": 1.81}, "method": "Learned potentials made this structure. NEP89 quenched the two films, and PET-MAD relaxed them, and then, with every mass set to 25 u, melted the middle of the stack at 5000 K, held it at 3200 K for 4.5 ps, cooled it to 1400 K in 9 ps and then to 100 K, and relaxed it. r²SCAN at 500 eV (PAW, Γ point, dipole correction) then relaxed it for up to 12 steps, towards 0.12 eV/Å. Atoms tagged 0 stayed where the potentials put them, and those tagged 2 moved as one body. The undoped stacks' and crystalline oxides' values were calculated beforehand in the DFT code, with the same PAW files. A threshold shift is the vacuum step of a blank, which is the same stack with a layer of HfO₂, less this stack's.", "check_against_measurements": "This method missed its check: for six elements, differences between mean shifts were 0.32 V off, where 0.25 was allowed and predicting no change gives 0.44. That supports a large change's direction, and not its size. The other quantities are unchecked. No measured shift was compared for Lu. Measured with Ti alone, in other stacks: about +0.25 V for 1 nm of its oxide (Maeng et al., Applied Physics Letters 96, 082905, 2010).", "limits": "There is no silicon channel, gate metal or fixed charge, and the layer was put at the interface by hand. The potentials have no explicit long-range electrostatics. PET-MAD's energies favour large dipoles more than r²SCAN's do, so it probably exaggerates differences between layers. The slab's free faces can set its gap. The melt's height is fixed by an assumed volume for each oxide, which the added thickness mostly repeats.", "note": "This is one small glass. Its step scatters from glass to glass by 0.6 to 1.2 V, depending on the layer, so only the mean of many is a prediction. A state's shares are as the DFT code divides it among the atoms, and another division would give other shares.", "zero_of_the_shifts": "The blank only adds HfO₂ to HfO₂, which should shift nothing, yet its vacuum step lies 0.26 ± 0.05 V from that of the stack with no layer, for an unknown cause. So the zero of these shifts is unsure by about that much, and those from the blank were mostly more negative than the measured ones. This layer's mean shift is negative from the blank and positive from the stack with no layer, so the calculation doesn't show which way it moves a threshold.", "threshold_shift_of_all_cells_V": {"mean": -0.221, "standard_error": 0.071, "cells": 128, "mean_from_the_stack_with_no_layer": 0.044}, "r2SCAN": {"vacuum_step_hafnia_less_silica_eV": -2.618, "slab_gap_eV": 2.026, "highest_filled_state_shares": {"O": 0.92, "Si": 0.03, "Hf": 0.0, "Lu": 0.05, "Ti": 0.0}, "lowest_empty_state_shares": {"O": 0.2, "Si": 0.0, "Hf": 0.05, "Lu": 0.0, "Ti": 0.75}, "threshold_shift_V": 1.668, "largest_force_left_eV_per_angstrom": 0.095, "dopants": {"Lu": {"effective_coordination_number": 5.12, "oxygen_bond_angstrom": 2.206, "share_of_its_oxygens_on_Si": 0.45, "share_of_its_oxygens_on_Hf": 0.45}, "Ti": {"effective_coordination_number": 4.17, "oxygen_bond_angstrom": 1.87, "share_of_its_oxygens_on_Si": 0.12, "share_of_its_oxygens_on_Hf": 0.5}}, "Si_O_Si_bridges": 43, "oxygens_on_one_Si": 10, "O_O_bonds": 0}, "structure_from_the_learned_potentials": {"cell_angstrom": [10.5, 10.5, 29.0], "elements": "O O O O Si O O Si O O O Si O O Si O O Si O O O O O O O O O O Si O Si O Si O O Si O Si O O O O Si O Si O O Si O O Si Si Si O O Si O O O O O Si Si O Si Si O Si Si Si O O O O O O O O O O Hf Hf Hf Hf Hf O Hf O O Hf Hf O O O O O O O O Hf O O O Hf Hf O Hf O O Hf Hf O Hf O O Hf O O O O O O Hf O O Hf Hf Hf O O Hf Hf Hf O Hf O O O O O O O O O O O O O O O O Lu Lu Lu O Lu Lu O Ti O O Ti O O Lu", "tags": "010000101011000010001100101101100111011101101010101010001111111000110110212121212221211122121222221122121221111222212111122112112111222211111221111111111111111111111", "positions_angstrom": [[1.927, 1.31, 7.643], [0.048, 9.347, 12.971], [3.949, 4.829, 5.872], [0.362, 1.265, 5.522], [1.901, 1.433, 6.01], [4.692, 8.739, 5.388], [0.879, 7.853, 14.96], [2.369, 4.428, 6.002], [9.307, 2.052, 13.691], [0.579, 6.617, 7.446], [1.044, 1.634, 12.152], [3.572, 6.457, 14.234], [9.398, 4.539, 7.223], [5.057, 4.369, 8.073], [8.849, 8.543, 6.068], [2.846, 0.21, 5.496], [5.664, 10.42, 11.443], [0.757, 1.27, 8.76], [10.086, 7.746, 5.347], [2.122, 8.178, 5.867], [9.578, 3.264, 11.453], [7.439, 5.599, 12.566], [7.41, 8.107, 5.435], [7.438, 3.297, 8.448], [6.176, 7.495, 11.66], [5.612, 6.641, 6.682], [4.852, 8.373, 9.896], [2.575, 9.968, 12.262], [5.364, 5.053, 6.642], [3.62, 2.096, 14.773], [1.2, 5.204, 12.977], [6.166, 9.104, 7.506], [8.04, 3.655, 6.971], [1.35, 4.494, 11.539], [10.44, 5.106, 9.532], [8.56, 8.202, 9.316], [9.86, 1.13, 7.955], [9.913, 1.826, 12.192], [1.011, 7.904, 17.765], [0.74, 2.702, 9.528], [2.357, 2.89, 5.449], [5.106, 0.319, 9.006], [7.034, 6.22, 11.089], [6.804, 4.389, 6.161], [0.276, 3.872, 10.516], [1.598, 4.3, 7.458], [3.452, 1.432, 10.857], [5.981, 8.136, 6.198], [9.218, 0.588, 11.444], [1.528, 5.65, 5.247], [4.97, 1.067, 10.412], [9.491, 1.085, 6.368], [6.089, 3.79, 9.253], [8.904, 10.156, 5.916], [3.611, 9.394, 7.694], [0.962, 7.053, 5.929], [10.274, 5.91, 13.331], [7.315, 9.155, 9.817], [8.124, 6.741, 9.967], [1.249, 0.252, 9.932], [6.288, 5.024, 10.295], [9.452, 9.489, 11.748], [6.089, 8.925, 10.89], [8.875, 8.168, 7.642], [4.966, 9.235, 8.585], [0.256, 5.11, 7.961], [3.82, 8.064, 14.34], [6.708, 5.773, 14.055], [3.306, 9.262, 6.094], [2.098, 0.635, 11.31], [5.645, 2.537, 10.191], [8.444, 2.309, 6.148], [2.668, 6.585, 23.691], [2.632, 0.214, 20.06], [2.664, 1.336, 23.694], [4.396, 0.067, 18.348], [6.166, 9.025, 23.749], [7.816, 8.169, 17.986], [4.413, 1.375, 21.739], [2.212, 3.188, 16.901], [9.667, 5.214, 22.219], [4.416, 2.629, 23.323], [0.917, 7.877, 23.321], [9.429, 4.239, 17.856], [7.915, 7.878, 23.321], [8.216, 8.811, 12.526], [0.925, 6.697, 19.621], [9.664, 0.272, 20.104], [7.915, 1.378, 21.738], [0.916, 2.627, 23.322], [0.887, 1.398, 19.666], [2.667, 9.026, 23.753], [9.736, 7.962, 19.635], [0.918, 4.099, 21.933], [0.912, 1.377, 21.737], [2.667, 3.777, 23.751], [9.665, 6.582, 23.691], [7.914, 6.628, 21.736], [9.757, 2.984, 16.282], [2.612, 9.441, 18.199], [6.164, 6.584, 23.691], [9.666, 3.773, 23.744], [9.946, 2.733, 19.246], [2.669, 10.464, 22.224], [9.552, 9.325, 18.07], [6.166, 1.336, 23.694], [6.166, 5.214, 22.22], [4.714, 7.992, 17.786], [9.657, 5.457, 19.962], [7.928, 6.825, 19.584], [4.454, 1.587, 19.668], [7.916, 9.351, 21.933], [6.166, 10.464, 22.223], [9.667, 9.022, 23.744], [6.167, 3.776, 23.748], [8.003, 1.626, 19.597], [4.414, 6.626, 21.734], [7.148, 7.204, 14.757], [0.852, 0.066, 18.11], [2.708, 7.942, 19.629], [6.137, 5.466, 20.079], [4.416, 4.099, 21.934], [4.416, 7.876, 23.321], [8.026, 0.227, 18.142], [2.666, 5.434, 20.08], [7.917, 2.629, 23.322], [6.257, 9.446, 18.431], [1.114, 6.496, 16.287], [4.416, 9.349, 21.934], [2.618, 2.736, 19.552], [4.435, 6.808, 19.56], [6.15, 4.1, 18.519], [9.668, 10.464, 22.221], [0.92, 9.35, 21.935], [2.667, 5.214, 22.221], [7.916, 4.1, 21.932], [6.247, 0.272, 20.048], [1.098, 5.205, 18.125], [6.168, 2.772, 20.021], [6.149, 7.985, 19.895], [7.752, 2.95, 18.034], [9.667, 1.332, 23.694], [0.915, 6.625, 21.737], [9.84, 5.595, 16.196], [4.765, 2.631, 17.874], [4.342, 5.202, 18.185], [2.934, 5.948, 15.653], [3.038, 9.892, 16.279], [5.062, 5.802, 14.088], [1.201, 4.021, 14.151], [7.306, 4.549, 14.891], [1.972, 9.536, 14.186], [9.605, 1.018, 15.519], [9.32, 4.205, 14.486], [1.116, 1.005, 15.059], [9.293, 7.96, 14.196], [4.506, 0.98, 16.349], [6.032, 9.999, 16.323], [2.008, 2.614, 15.148], [7.746, 5.432, 18.094], [9.762, 8.77, 10.276], [2.763, 4.159, 18.366], [2.535, 6.11, 13.059], [9.419, 9.442, 16.045], [5.433, 8.127, 15.712]]}, "structure_after_r2SCAN": {"cell_angstrom": [10.5, 10.5, 29.0], "elements": "O O O O Si O O Si O O O Si O O Si O O Si O O O O O O O O O O Si O Si O Si O O Si O Si O O O O Si O Si O O Si O O Si Si Si O O Si O O O O O Si Si O Si Si O Si Si Si O O O O O O O O O O Hf Hf Hf Hf Hf O Hf O O Hf Hf O O O O O O O O Hf O O O Hf Hf O Hf O O Hf Hf O Hf O O Hf O O O O O O Hf O O Hf Hf Hf O O Hf Hf Hf O Hf O O O O O O O O O O O O O O O O Lu Lu Lu O Lu Lu O Ti O O Ti O O Lu", "tags": "010000101011000010001100101101100111011101101010101010001111111000110110212121212221211122121222221122121221111222212111122112112111222211111221111111111111111111111", "positions_angstrom": [[1.927, 1.31, 7.643], [0.494, 9.242, 12.724], [3.949, 4.829, 5.872], [0.362, 1.265, 5.522], [1.901, 1.433, 6.01], [4.692, 8.739, 5.388], [1.607, 7.632, 14.541], [2.369, 4.428, 6.002], [9.672, 1.811, 13.719], [0.579, 6.617, 7.446], [1.328, 1.459, 12.135], [4.226, 6.266, 13.883], [9.398, 4.539, 7.223], [5.057, 4.369, 8.073], [8.849, 8.543, 6.068], [2.846, 0.21, 5.496], [5.801, 10.421, 11.438], [0.757, 1.27, 8.76], [10.086, 7.746, 5.347], [2.122, 8.178, 5.867], [9.963, 3.271, 11.705], [7.919, 5.588, 12.327], [7.41, 8.107, 5.435], [7.438, 3.297, 8.448], [6.411, 7.513, 11.64], [5.612, 6.641, 6.682], [4.954, 8.356, 9.896], [2.949, 9.8, 11.902], [5.364, 5.053, 6.642], [4.127, 1.723, 14.308], [1.839, 4.998, 12.703], [6.166, 9.104, 7.506], [8.04, 3.655, 6.971], [1.797, 4.36, 11.232], [10.478, 5.083, 9.556], [8.651, 8.219, 9.272], [9.86, 1.13, 7.955], [10.218, 1.69, 12.194], [1.909, 7.727, 17.394], [0.669, 2.656, 9.534], [2.357, 2.89, 5.449], [5.166, 0.304, 9.015], [7.217, 6.225, 10.988], [6.804, 4.389, 6.161], [0.451, 3.876, 10.512], [1.598, 4.3, 7.458], [3.571, 1.483, 10.779], [5.981, 8.136, 6.198], [9.455, 0.532, 11.394], [1.528, 5.65, 5.247], [5.094, 1.078, 10.408], [9.491, 1.085, 6.368], [6.11, 3.815, 9.251], [8.904, 10.156, 5.916], [3.611, 9.394, 7.694], [0.962, 7.053, 5.929], [10.931, 5.722, 13.108], [7.447, 9.185, 9.825], [8.219, 6.736, 9.816], [1.338, 0.217, 9.86], [6.344, 5.061, 10.28], [9.75, 9.418, 11.659], [6.199, 8.924, 10.844], [8.875, 8.168, 7.642], [4.966, 9.235, 8.585], [0.256, 5.11, 7.961], [4.388, 7.877, 13.881], [7.351, 5.605, 13.871], [3.306, 9.262, 6.094], [2.306, 0.535, 11.152], [5.756, 2.55, 10.209], [8.444, 2.309, 6.148], [3.643, 6.347, 23.243], [3.614, -0.016, 19.637], [3.639, 1.098, 23.246], [5.328, -0.065, 17.88], [7.14, 8.787, 23.301], [8.814, 8.047, 17.679], [5.388, 1.137, 21.291], [3.15, 2.879, 16.541], [10.641, 4.976, 21.771], [5.391, 2.391, 22.875], [1.892, 7.639, 22.873], [10.389, 4.077, 17.541], [8.89, 7.64, 22.873], [8.616, 8.717, 12.558], [1.899, 6.471, 19.2], [10.635, 0.008, 19.646], [8.89, 1.14, 21.29], [1.891, 2.389, 22.874], [1.887, 1.2, 19.225], [3.641, 8.788, 23.305], [10.706, 7.708, 19.299], [1.892, 3.861, 21.485], [1.887, 1.139, 21.289], [3.641, 3.539, 23.303], [10.64, 6.344, 23.243], [8.888, 6.39, 21.288], [10.798, 2.83, 15.994], [3.622, 9.227, 17.781], [7.139, 6.346, 23.243], [10.641, 3.535, 23.296], [10.886, 2.492, 18.898], [3.643, 10.226, 21.776], [10.597, 9.106, 17.774], [7.14, 1.098, 23.246], [7.141, 4.976, 21.772], [5.577, 7.879, 17.347], [10.624, 5.209, 19.536], [8.856, 6.644, 19.177], [5.425, 1.408, 19.22], [8.89, 9.113, 21.485], [7.141, 10.226, 21.776], [10.641, 8.784, 23.296], [7.141, 3.538, 23.3], [8.982, 1.43, 19.15], [5.389, 6.388, 21.286], [7.796, 6.997, 14.624], [1.864, -0.122, 17.699], [3.662, 7.719, 19.208], [7.07, 5.255, 19.656], [5.39, 3.861, 21.486], [5.39, 7.638, 22.873], [9.077, 0.135, 17.598], [3.633, 5.205, 19.645], [8.891, 2.391, 22.874], [7.217, 9.276, 17.916], [1.849, 6.341, 15.9], [5.391, 9.111, 21.486], [3.596, 2.527, 19.125], [5.385, 6.598, 19.112], [7.105, 3.918, 18.073], [10.642, 10.226, 21.774], [1.895, 9.112, 21.487], [3.641, 4.976, 21.773], [8.89, 3.862, 21.484], [7.249, 0.049, 19.551], [2.035, 4.986, 17.7], [7.131, 2.57, 19.577], [7.054, 7.785, 19.414], [8.723, 2.775, 17.613], [10.641, 1.094, 23.246], [1.89, 6.387, 21.289], [10.596, 5.426, 15.902], [5.731, 2.459, 17.419], [5.294, 5.019, 17.725], [3.646, 5.769, 15.332], [3.996, 9.67, 15.826], [5.719, 5.63, 13.862], [1.865, 3.801, 13.852], [7.978, 4.344, 14.628], [2.554, 9.405, 13.869], [10.138, 0.816, 15.511], [10.016, 3.999, 14.228], [1.665, 0.733, 14.863], [9.925, 7.79, 14.0], [5.332, 0.901, 15.861], [6.922, 9.914, 15.873], [2.566, 2.315, 14.833], [8.678, 5.261, 17.723], [9.917, 8.728, 10.165], [3.707, 3.953, 17.893], [3.234, 5.802, 12.716], [10.335, 9.168, 15.774], [6.035, 8.129, 15.207]]}, "run_times": ["melt and quench of 2 cells with the learned potential PET-MAD, 64 runs (165 atoms): 2,186 to 5,502 s each on 4 vCPUs (AMD EPYC, Intel Xeon).", "r²SCAN relaxation, 128 runs (165 atoms): 105 to 862 s each on 16 vCPUs (AMD EPYC, Intel Xeon).", "HSE06 single point, 4 runs (165 atoms): 472 to 562 s each on 16 vCPUs (AMD EPYC)."]}